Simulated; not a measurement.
{"pair": "H–In", "atomic_numbers": [1, 49], "series": ["Short-range repulsion between H and another atom", "Short-range repulsion between In and another atom"], "about": "The energy of two neutral atoms as they're pushed together, over that of the separate atoms in the same method. It sets how an ion scatters and slows in plasma etching, sputtering and implantation. Each value is that of the lowest electronic state found with the nuclei at rest. A real collision can be too fast to stay in that state, and can eject electrons, and in a solid the neighbours change the last few eV.", "method": "All-electron calculations in PySCF, spin-unrestricted, with scalar relativity (spin-free X2C), Gaussian nuclei, density fitting and no spin–orbit coupling. The basis is Dyall's uncontracted all-electron triple-zeta one, to which we added even-tempered diffuse functions, and d and f functions in its gaps. It has no counterpoise correction. Of the functionals, r²SCAN is the main one, and only ωB97M-V has a term for dispersion.", "search": "At each distance r²SCAN searched the spins and the numbers of filled σ, π, δ and φ orbitals, in the like double-zeta basis, with real orbitals and the symmetry C2v. It moved one electron at a time, tried the neighbouring distances' configurations and orbitals, and tried opposite spins on the two atoms. The other methods ranked up to twelve of its configurations within 2 eV of its lowest, in that basis. Its own lowest few and each of theirs were then run in the triple-zeta basis, where each method gives its lowest. They all start from r²SCAN's orbitals, so they can miss a state that it puts higher or lacks, as where Hartree–Fock would part the two spins further, or slide into another of the same symmetry. No solution's stability was tested, so one may be a saddle point, and too high. For each free atom, up to eight within 2 eV were run in every method. A d-block atom was also run from every high-spin filling of its s and d orbitals, and of their hybrids. Under about 100 eV, Hartree–Fock then made a like search of its own for the pair, and gives the lower of its two results. MP2 and CCSD(T) weren't run on that search's states.", "correlated_methods": "CCSD(T) is unrestricted MP2 in the triple-zeta basis, plus the difference between CCSD(T) and MP2 in the double-zeta one, without its highest empty orbitals. For the pair it's the lowest over the configurations that are lowest in r²SCAN, ωB97M-V or MP2. A run with an amplitude over 0.6 has broken down, and isn't counted, for the pair or for an atom. CCSD(T) also needs the same Hartree–Fock determinant in both bases. So under 100 eV it isn't given where a jump in the difference between their MP2 correlation energies suggests otherwise, as at about 0.2% of points. MP2 and CCSD(T) correlate the outer 22 of the 50 electrons, and are given only at distances where a gap still lies between those and the rest. In MP2 tests of four heavy pairs that freeze shallow shells, that raised the repulsion by up to 4% at 20 to 110 eV, and by up to 16% at a few eV.", "formulas": "ZBL, Kr–C and Molière aren't calculations of this pair. They're the general screened Coulomb formulas that simulators of sputtering and implantation use, with the last two on Firsov's screening length, as in SDTrimSP's manual (Mutzke et al., report IPP 2019-02).", "numerical_checks": "A sample of 89 pairs was searched again, about twice as widely. Atoms with open d shells are the hardest to search, and there is one such atom in 39 of those pairs, and two in 14. Of the sample's 1845 distances, the second search was over 0.05 eV lower at 5 (at worst by 0.08 eV, for Mg–La at 2.2 Å, or 4% of its energy of 2.11 eV), and the first at 4 (at worst by 0.12 eV, for Br–Zr at 2 Å, or 7.1% of its energy of -1.67 eV). At 24 test geometries of 12 pairs, a much finer grid, exact integrals on the same density, and dropping fewer nearly dependent functions each moved r²SCAN's repulsion by at most 0.004 eV, and at most 0.7%.", "lab_check": "This sort of pair hasn't been checked against measurements, which we have only for pairs of noble gases. Pairs of noble gases missed our check against 26 curves of 14 pairs, which were fitted to the scattering of fast beams between 1954 and 1974, and mostly come from one review (Leonas, Sov. Phys. Usp. 15, 266 (1973)). At the middles of those curves, from 0.4 to 78 eV, r²SCAN's closest approach is off by a mean 5.4% (the mark was 5%, the signed mean is +3.7% and the worst 13%), CCSD(T)'s by 5.4% and the ZBL formula's by 9.7%. In its changes between pairs, of a mean 0.61 Å, r²SCAN is off by 21% (the mark was a third), with the right sign in 219 of the 222 over 0.1 Å.", "free_atoms_in_r²SCAN": {"H": {"spin": 1, "highest_filled_level_eV": -8.03}, "In": {"spin": 1, "highest_filled_level_eV": -3.06}}, "energies_eV": [{"distance_Å": 0.05, "r²SCAN": 9180.9, "LDA": 9181.1, "PBE0": 9180.8, "ωB97M-V": 9180.9, "Hartree–Fock": 9181.5, "MP2": 9181.0, "CCSD(T)": 9181.0, "ZBL": 9655.8, "Kr–C": 9573.8, "Molière": 9104.4}, {"distance_Å": 0.07, "r²SCAN": 5733.3, "LDA": 5733.0, "PBE0": 5733.0, "ωB97M-V": 5733.2, "Hartree–Fock": 5733.8, "MP2": 5733.3, "CCSD(T)": 5733.3, "ZBL": 6066.5, "Kr–C": 5968.1, "Molière": 5682.9}, {"distance_Å": 0.1, "r²SCAN": 3333.0, "LDA": 3332.6, "PBE0": 3332.8, "ωB97M-V": 3332.9, "Hartree–Fock": 3333.4, "MP2": 3332.9, "CCSD(T)": 3332.9, "ZBL": 3561.2, "Kr–C": 3463.6, "Molière": 3308.7}, {"distance_Å": 0.125, "r²SCAN": 2302.8, "LDA": 2302.6, "PBE0": 2302.7, "ωB97M-V": 2302.8, "Hartree–Fock": 2303.3, "MP2": 2302.7, "CCSD(T)": 2302.7, "ZBL": 2487.7, "Kr–C": 2401.0, "Molière": 2297.9}, {"distance_Å": 0.15, "r²SCAN": 1675.1, "LDA": 1675.0, "PBE0": 1675.0, "ωB97M-V": 1675.1, "Hartree–Fock": 1675.6, "MP2": 1675.0, "CCSD(T)": 1675.0, "ZBL": 1823.6, "Kr–C": 1750.4, "Molière": 1677.8}, {"distance_Å": 0.2, "r²SCAN": 993.4, "LDA": 993.0, "PBE0": 993.4, "ωB97M-V": 993.4, "Hartree–Fock": 994.2, "MP2": 993.4, "CCSD(T)": 993.4, "ZBL": 1075.5, "Kr–C": 1027.3, "Molière": 989.8}, {"distance_Å": 0.25, "r²SCAN": 647.3, "LDA": 646.6, "PBE0": 647.2, "ωB97M-V": 647.3, "Hartree–Fock": 648.3, "MP2": 647.4, "CCSD(T)": 647.4, "ZBL": 687.4, "Kr–C": 657.0, "Molière": 640.5}, {"distance_Å": 0.3, "r²SCAN": 440.1, "LDA": 439.4, "PBE0": 440.0, "ωB97M-V": 440.1, "Hartree–Fock": 441.0, "MP2": 440.2, "CCSD(T)": 440.2, "ZBL": 463.4, "Kr–C": 444.3, "Molière": 441.6}, {"distance_Å": 0.35, "r²SCAN": 305.4, "LDA": 305.0, "PBE0": 305.4, "ωB97M-V": 305.5, "Hartree–Fock": 306.3, "MP2": 305.5, "CCSD(T)": 305.5, "ZBL": 324.8, "Kr–C": 312.4, "Molière": 318.6}, {"distance_Å": 0.4, "r²SCAN": 215.6, "LDA": 215.3, "PBE0": 215.7, "ωB97M-V": 215.7, "Hartree–Fock": 216.4, "MP2": 215.7, "CCSD(T)": 215.6, "ZBL": 234.6, "Kr–C": 226.2, "Molière": 237.7}, {"distance_Å": 0.45, "r²SCAN": 155.0, "LDA": 154.8, "PBE0": 155.1, "ωB97M-V": 155.1, "Hartree–Fock": 155.7, "MP2": 155.1, "CCSD(T)": 155.0, "ZBL": 173.7, "Kr–C": 167.6, "Molière": 181.9}, {"distance_Å": 0.5, "r²SCAN": 113.6, "LDA": 113.4, "PBE0": 113.7, "ωB97M-V": 113.7, "Hartree–Fock": 114.3, "MP2": 113.6, "CCSD(T)": 113.6, "ZBL": 131.2, "Kr–C": 126.5, "Molière": 141.9}, {"distance_Å": 0.6, "r²SCAN": 64.43, "LDA": 64.18, "PBE0": 64.55, "ωB97M-V": 64.54, "Hartree–Fock": 65.15, "MP2": 64.4, "CCSD(T)": 64.41, "ZBL": 78.59, "Kr–C": 75.42, "Molière": 89.9}, {"distance_Å": 0.7, "r²SCAN": 38.69, "LDA": 38.33, "PBE0": 38.84, "ωB97M-V": 38.82, "Hartree–Fock": 39.54, "MP2": 38.66, "CCSD(T)": 38.69, "ZBL": 49.51, "Kr–C": 47.17, "Molière": 59.15}, {"distance_Å": 0.8, "r²SCAN": 23.95, "LDA": 23.3, "PBE0": 24.03, "ωB97M-V": 23.85, "Hartree–Fock": 24.89, "MP2": 23.78, "CCSD(T)": 23.76, "ZBL": 32.39, "Kr–C": 30.62, "Molière": 39.91}, {"distance_Å": 0.9, "r²SCAN": 14.61, "LDA": 13.96, "PBE0": 14.68, "ωB97M-V": 14.51, "Hartree–Fock": 15.81, "MP2": 14.45, "CCSD(T)": 14.42, "ZBL": 21.83, "Kr–C": 20.47, "Molière": 27.41}, {"distance_Å": 1.0, "r²SCAN": 8.506, "LDA": 7.906, "PBE0": 8.584, "ωB97M-V": 8.404, "Hartree–Fock": 9.746, "MP2": 8.378, "CCSD(T)": 8.329, "ZBL": 15.05, "Kr–C": 14.01, "Molière": 19.08}, {"distance_Å": 1.1, "r²SCAN": 4.45, "LDA": 3.91, "PBE0": 4.529, "ωB97M-V": 4.348, "Hartree–Fock": 5.601, "MP2": 4.36, "CCSD(T)": 4.283, "ZBL": 10.58, "Kr–C": 9.768, "Molière": 13.42}, {"distance_Å": 1.2, "r²SCAN": 1.752, "LDA": 1.264, "PBE0": 1.829, "ωB97M-V": 1.648, "Hartree–Fock": 2.813, "MP2": 1.699, "CCSD(T)": 1.592, "ZBL": 7.561, "Kr–C": 6.916, "Molière": 9.52}, {"distance_Å": 1.3, "r²SCAN": -0.03, "LDA": -0.475, "PBE0": 0.044, "ωB97M-V": -0.133, "Hartree–Fock": 0.956, "MP2": -0.047, "CCSD(T)": -0.179, "ZBL": 5.478, "Kr–C": 4.957, "Molière": 6.802}, {"distance_Å": 1.4, "r²SCAN": -1.188, "LDA": -1.601, "PBE0": -1.116, "ωB97M-V": -1.288, "Hartree–Fock": -0.258, "MP2": -1.17, "CCSD(T)": -1.324, "ZBL": 4.019, "Kr–C": 3.588, "Molière": 4.888}], "closest_approach": {"about": "The turning point of a head-on collision with that energy in the centre-of-mass frame, by interpolating each method's energies.", "values": [{"energy_eV": 1, "distance_Å": {"r²SCAN": 1.237, "LDA": 1.213, "PBE0": 1.241, "ωB97M-V": 1.232, "Hartree–Fock": 1.297, "MP2": 1.235, "CCSD(T)": 1.229, "ZBL": 1.899, "Kr–C": 1.818, "Molière": 1.9}, "formulas'_errors_in_%_of_r²SCAN's_distance": {"ZBL": 53.5, "Kr–C": 46.9, "Molière": 53.6}, "of_the_methods_but_Hartree–Fock": {"spread_in_%_of_r²SCAN's_distance": 2.3, "against_ZBL": "all stop the atoms closer together"}}, {"energy_eV": 3, "distance_Å": {"r²SCAN": 1.149, "LDA": 1.13, "PBE0": 1.152, "ωB97M-V": 1.145, "Hartree–Fock": 1.192, "MP2": 1.146, "CCSD(T)": 1.143, "ZBL": 1.498, "Kr–C": 1.457, "Molière": 1.551}, "formulas'_errors_in_%_of_r²SCAN's_distance": {"ZBL": 30.4, "Kr–C": 26.8, "Molière": 35.0}, "of_the_methods_but_Hartree–Fock": {"spread_in_%_of_r²SCAN's_distance": 1.9, "against_ZBL": "all stop the atoms closer together"}}, {"energy_eV": 10, "distance_Å": {"r²SCAN": 0.971, "LDA": 0.96, "PBE0": 0.973, "ωB97M-V": 0.97, "Hartree–Fock": 0.995, "MP2": 0.969, "CCSD(T)": 0.968, "ZBL": 1.117, "Kr–C": 1.093, "Molière": 1.186}, "formulas'_errors_in_%_of_r²SCAN's_distance": {"ZBL": 14.9, "Kr–C": 12.5, "Molière": 22.0}, "of_the_methods_but_Hartree–Fock": {"spread_in_%_of_r²SCAN's_distance": 1.3, "against_ZBL": "all stop the atoms closer together"}}, {"energy_eV": 30, "distance_Å": {"r²SCAN": 0.753, "LDA": 0.749, "PBE0": 0.754, "ωB97M-V": 0.753, "Hartree–Fock": 0.759, "MP2": 0.752, "CCSD(T)": 0.752, "ZBL": 0.819, "Kr–C": 0.805, "Molière": 0.876}, "formulas'_errors_in_%_of_r²SCAN's_distance": {"ZBL": 8.8, "Kr–C": 6.9, "Molière": 16.3}, "of_the_methods_but_Hartree–Fock": {"spread_in_%_of_r²SCAN's_distance": 0.6, "against_ZBL": "all stop the atoms closer together"}}, {"energy_eV": 100, "distance_Å": {"r²SCAN": 0.521, "LDA": 0.521, "PBE0": 0.522, "ωB97M-V": 0.522, "Hartree–Fock": 0.523, "MP2": 0.521, "CCSD(T)": 0.521, "ZBL": 0.552, "Kr–C": 0.544, "Molière": 0.576}, "formulas'_errors_in_%_of_r²SCAN's_distance": {"ZBL": 5.8, "Kr–C": 4.3, "Molière": 10.4}, "of_the_methods_but_Hartree–Fock": {"spread_in_%_of_r²SCAN's_distance": 0.1, "against_ZBL": "all stop the atoms closer together"}}, {"energy_eV": 300, "distance_Å": {"r²SCAN": 0.3525, "LDA": 0.3523, "PBE0": 0.3525, "ωB97M-V": 0.3525, "Hartree–Fock": 0.3529, "MP2": 0.3526, "CCSD(T)": 0.3526, "ZBL": 0.3618, "Kr–C": 0.356, "Molière": 0.3599}, "formulas'_errors_in_%_of_r²SCAN's_distance": {"ZBL": 2.6, "Kr–C": 1.0, "Molière": 2.1}, "of_the_methods_but_Hartree–Fock": {"spread_in_%_of_r²SCAN's_distance": 0.1, "against_ZBL": "all stop the atoms closer together"}}, {"energy_eV": 1000, "distance_Å": {"r²SCAN": 0.1993, "LDA": 0.1993, "PBE0": 0.1993, "ωB97M-V": 0.1993, "Hartree–Fock": 0.1994, "MP2": 0.1993, "CCSD(T)": 0.1993, "ZBL": 0.2076, "Kr–C": 0.2028, "Molière": 0.1989}, "formulas'_errors_in_%_of_r²SCAN's_distance": {"ZBL": 4.2, "Kr–C": 1.8, "Molière": -0.2}, "of_the_methods_but_Hartree–Fock": {"spread_in_%_of_r²SCAN's_distance": 0.0, "against_ZBL": "all stop the atoms closer together"}}, {"energy_eV": 3000, "distance_Å": {"r²SCAN": 0.1067, "LDA": 0.1067, "PBE0": 0.1067, "ωB97M-V": 0.1067, "Hartree–Fock": 0.1067, "MP2": 0.1067, "CCSD(T)": 0.1067, "ZBL": 0.1114, "Kr–C": 0.1093, "Molière": 0.1063}, "formulas'_errors_in_%_of_r²SCAN's_distance": {"ZBL": 4.4, "Kr–C": 2.4, "Molière": -0.4}, "of_the_methods_but_Hartree–Fock": {"spread_in_%_of_r²SCAN's_distance": 0.0, "against_ZBL": "all stop the atoms closer together"}}]}, "momentum_transfer_cross_section": {"about": "The classical scattering integral of 1 − cos θ over the impact area, at that energy in the centre-of-mass frame, by our own quadrature. A calculated curve counts only where it's positive, so the pair's attraction is left out. The nuclear stopping is the energy that the moving atom loses to one at rest, integrated over the impact area, and so is that area times half its loss in a head-on collision. It's for the elements' mean masses, and leaves out electronic stopping.", "values": [{"energy_eV": 100, "area_Å²": {"r²SCAN": 1.11, "LDA": 1.11, "PBE0": 1.11, "ωB97M-V": 1.11, "Hartree–Fock": 1.12, "MP2": 1.11, "CCSD(T)": 1.11, "ZBL": 1.25, "Kr–C": 1.22, "Molière": 1.41}, "formulas'_errors_in_%_of_r²SCAN's_area": {"ZBL": 12.9, "Kr–C": 9.7, "Molière": 26.8}, "nuclear_stopping": {"H on In": {"energy_in_the_laboratory_eV": 101, "eV_Å²": {"r²SCAN": 1.93, "ZBL": 2.18}}, "In on H": {"energy_in_the_laboratory_eV": 11491, "eV_Å²": {"r²SCAN": 220.0, "ZBL": 248.0}}}}, {"energy_eV": 300, "area_Å²": {"r²SCAN": 0.531, "LDA": 0.531, "PBE0": 0.531, "ωB97M-V": 0.531, "Hartree–Fock": 0.532, "MP2": 0.531, "CCSD(T)": 0.531, "ZBL": 0.571, "Kr–C": 0.555, "Molière": 0.596}, "formulas'_errors_in_%_of_r²SCAN's_area": {"ZBL": 7.6, "Kr–C": 4.6, "Molière": 12.2}, "nuclear_stopping": {"H on In": {"energy_in_the_laboratory_eV": 303, "eV_Å²": {"r²SCAN": 2.77, "ZBL": 2.98}}, "In on H": {"energy_in_the_laboratory_eV": 34472, "eV_Å²": {"r²SCAN": 316.0, "ZBL": 340.0}}}}, {"energy_eV": 1000, "area_Å²": {"r²SCAN": 0.196, "LDA": 0.196, "PBE0": 0.196, "ωB97M-V": 0.196, "Hartree–Fock": 0.196, "MP2": 0.196, "CCSD(T)": 0.196, "ZBL": 0.207, "Kr–C": 0.199, "Molière": 0.197}, "formulas'_errors_in_%_of_r²SCAN's_area": {"ZBL": 5.8, "Kr–C": 1.6, "Molière": 0.6}, "nuclear_stopping": {"H on In": {"energy_in_the_laboratory_eV": 1009, "eV_Å²": {"r²SCAN": 3.41, "ZBL": 3.61}}, "In on H": {"energy_in_the_laboratory_eV": 114907, "eV_Å²": {"r²SCAN": 389.0, "ZBL": 411.0}}}}, {"energy_eV": 3000, "area_Å²": {"r²SCAN": 0.0627, "LDA": 0.0627, "PBE0": 0.0627, "ωB97M-V": 0.0627, "Hartree–Fock": 0.0627, "MP2": 0.0627, "CCSD(T)": 0.0627, "ZBL": 0.0682, "Kr–C": 0.0652, "Molière": 0.0625}, "formulas'_errors_in_%_of_r²SCAN's_area": {"ZBL": 8.7, "Kr–C": 4.0, "Molière": -0.3}, "nuclear_stopping": {"H on In": {"energy_in_the_laboratory_eV": 3026, "eV_Å²": {"r²SCAN": 3.27, "ZBL": 3.56}}, "In on H": {"energy_in_the_laboratory_eV": 344720, "eV_Å²": {"r²SCAN": 373.0, "ZBL": 406.0}}}}]}, "electronic_states": {"about": "In r²SCAN. The screening is the energy as a share of the bare nuclei's repulsion. The spin is the excess of electrons with one spin over those with the other, or 2S. Where S² is well over S(S + 1), the determinant mixes several spin states, and its spin needn't be the true ground state's. Other methods' spins are given where their lowest configuration's differs. A dipole is positive if the second atom's end is. The next configuration's energy is over the lowest's, and is given only where one that was run lies within 1 eV. It has to differ in its numbers of σ, π, δ or φ electrons, or of doubly filled orbitals.", "values": [{"distance_Å": 0.05, "screening": 0.651, "electrons": "21 σ, 21 π, 8 δ", "spin": 2, "S²": 2.01, "highest_filled_level_eV": -4.35, "dipole_D": -0.08, "next_configuration_eV": 0.13, "starts_tried": 10}, {"distance_Å": 0.07, "screening": 0.569, "electrons": "21 σ, 21 π, 8 δ", "spin": 2, "S²": 2.01, "highest_filled_level_eV": -4.34, "dipole_D": -0.05, "next_configuration_eV": 0.14, "starts_tried": 11}, {"distance_Å": 0.1, "screening": 0.472, "electrons": "21 σ, 21 π, 8 δ", "spin": 2, "S²": 2.01, "highest_filled_level_eV": -4.31, "dipole_D": -0.03, "next_configuration_eV": 0.21, "starts_tried": 11}, {"distance_Å": 0.125, "screening": 0.408, "electrons": "21 σ, 21 π, 8 δ", "spin": 2, "S²": 2.0, "highest_filled_level_eV": -4.29, "dipole_D": -0.04, "next_configuration_eV": 0.25, "starts_tried": 11}, {"distance_Å": 0.15, "screening": 0.356, "electrons": "21 σ, 21 π, 8 δ", "spin": 2, "S²": 2.0, "highest_filled_level_eV": -4.29, "dipole_D": -0.04, "next_configuration_eV": 0.26, "starts_tried": 11}, {"distance_Å": 0.2, "screening": 0.282, "electrons": "21 σ, 21 π, 8 δ", "spin": 2, "S²": 2.0, "highest_filled_level_eV": -4.28, "dipole_D": -0.04, "next_configuration_eV": 0.28, "starts_tried": 11}, {"distance_Å": 0.25, "screening": 0.229, "electrons": "21 σ, 21 π, 8 δ", "spin": 2, "S²": 2.0, "highest_filled_level_eV": -4.23, "dipole_D": -0.02, "next_configuration_eV": 0.38, "starts_tried": 11}, {"distance_Å": 0.3, "screening": 0.187, "electrons": "21 σ, 21 π, 8 δ", "spin": 2, "S²": 2.0, "highest_filled_level_eV": -4.18, "dipole_D": -0.01, "next_configuration_eV": 0.51, "starts_tried": 11}, {"distance_Å": 0.35, "screening": 0.152, "electrons": "21 σ, 21 π, 8 δ", "spin": 2, "S²": 2.0, "highest_filled_level_eV": -4.15, "dipole_D": -0.01, "next_configuration_eV": 0.59, "starts_tried": 11}, {"distance_Å": 0.4, "screening": 0.122, "electrons": "21 σ, 21 π, 8 δ", "spin": 2, "S²": 2.0, "highest_filled_level_eV": -4.13, "dipole_D": -0.01, "next_configuration_eV": 0.57, "starts_tried": 11}, {"distance_Å": 0.45, "screening": 0.0989, "electrons": "21 σ, 21 π, 8 δ", "spin": 2, "S²": 2.0, "highest_filled_level_eV": -4.12, "dipole_D": -0.04, "next_configuration_eV": 0.56, "starts_tried": 11}, {"distance_Å": 0.5, "screening": 0.0805, "electrons": "21 σ, 21 π, 8 δ", "spin": 2, "S²": 2.0, "highest_filled_level_eV": -4.11, "dipole_D": -0.08, "next_configuration_eV": 0.55, "starts_tried": 11}, {"distance_Å": 0.6, "screening": 0.0548, "electrons": "21 σ, 21 π, 8 δ", "spin": 2, "S²": 2.0, "highest_filled_level_eV": -4.05, "dipole_D": -0.19, "next_configuration_eV": 0.47, "starts_tried": 11}, {"distance_Å": 0.7, "screening": 0.0384, "electrons": "21 σ, 21 π, 8 δ", "spin": 2, "S²": 2.0, "highest_filled_level_eV": -3.94, "dipole_D": -0.33, "spin_in_other_methods": {"LDA": 0, "ωB97M-V": 0, "CCSD(T)": 0}, "next_configuration_eV": 0.29, "starts_tried": 11}, {"distance_Å": 0.8, "screening": 0.0272, "electrons": "21 σ, 21 π, 8 δ", "spin": 2, "S²": 2.0, "highest_filled_level_eV": -3.82, "dipole_D": -0.42, "spin_in_other_methods": {"LDA": 0, "PBE0": 0, "ωB97M-V": 0, "MP2": 0, "CCSD(T)": 0}, "next_configuration_eV": 0.03, "starts_tried": 11}, {"distance_Å": 0.9, "screening": 0.0186, "electrons": "22 σ, 20 π, 8 δ", "spin": 0, "S²": 0.0, "highest_filled_level_eV": -3.91, "dipole_D": -2.15, "spin_in_other_methods": {"Hartree–Fock": 2}, "next_configuration_eV": 0.26, "starts_tried": 10}, {"distance_Å": 1.0, "screening": 0.0121, "electrons": "22 σ, 20 π, 8 δ", "spin": 0, "S²": 0.0, "highest_filled_level_eV": -4.04, "dipole_D": -2.2, "next_configuration_eV": 0.54, "starts_tried": 7}, {"distance_Å": 1.1, "screening": 0.00694, "electrons": "22 σ, 20 π, 8 δ", "spin": 0, "S²": 0.0, "highest_filled_level_eV": -4.19, "dipole_D": -2.09, "next_configuration_eV": 0.8, "starts_tried": 7}, {"distance_Å": 1.2, "screening": 0.00298, "electrons": "22 σ, 20 π, 8 δ", "spin": 0, "S²": 0.0, "highest_filled_level_eV": -4.34, "dipole_D": -1.85, "starts_tried": 7}, {"distance_Å": 1.3, "screening": -5.62e-05, "electrons": "22 σ, 20 π, 8 δ", "spin": 0, "S²": 0.0, "highest_filled_level_eV": -4.49, "dipole_D": -1.54, "starts_tried": 7}, {"distance_Å": 1.4, "screening": -0.00236, "electrons": "22 σ, 20 π, 8 δ", "spin": 0, "S²": 0.0, "highest_filled_level_eV": -4.62, "dipole_D": -1.17, "starts_tried": 7}]}, "convergence_with_the_basis": [{"distance_Å": 0.1, "r²SCAN_eV": {"double_zeta": 3334.4, "triple_zeta": 3333.0, "quadruple_zeta": 3332.8}, "triple_over_quadruple_in_%": 0.0}, {"distance_Å": 0.35, "r²SCAN_eV": {"double_zeta": 305.7, "triple_zeta": 305.4, "quadruple_zeta": 305.2}, "triple_over_quadruple_in_%": 0.1}, {"distance_Å": 0.8, "r²SCAN_eV": {"double_zeta": 24.16, "triple_zeta": 23.95, "quadruple_zeta": 23.86}, "triple_over_quadruple_in_%": 0.4}, {"distance_Å": 1.1, "r²SCAN_eV": {"double_zeta": 4.505, "triple_zeta": 4.45, "quadruple_zeta": 4.437}, "triple_over_quadruple_in_%": 0.3}], "against_VASP": {"about": "How close VASP's PAW files can come. These are other runs than those above: r²SCAN without spin and with Fermi smearing of 0.3 eV, for the pair and its atoms, so that both codes treat spin and occupations alike. The values are free energies. VASP had its PBE-made files, a cubic box of 11 Å and the stated cutoff. Its error is against PySCF with all electrons, and includes those of its frozen cores, its overlapping spheres, its cutoff and its box, and that of PySCF's basis. The box's reached 3.5% in tests with Cs, at 3 eV. VASP's error is given as a percentage only where the all-electron repulsion is over 3 eV. A null is a run that didn't converge or finish, as VASP's may not where its spheres overlap far.", "values": [{"distance_Å": 0.4, "all_electrons_eV": 215.0, "VASP_eV": {"H and In at 400 eV": 63.02, "H and In_d at 400 eV": 183.0, "H_h_GW and In_sv_GW at 900 eV": 241.1}, "error_in_%": {"H and In at 400 eV": -70.7, "H and In_d at 400 eV": -14.9, "H_h_GW and In_sv_GW at 900 eV": 12.1}}, {"distance_Å": 0.45, "all_electrons_eV": 154.4, "VASP_eV": {"H and In at 400 eV": 51.85, "H and In_d at 400 eV": 141.5, "H_h_GW and In_sv_GW at 900 eV": 177.8}, "error_in_%": {"H and In at 400 eV": -66.4, "H and In_d at 400 eV": -8.3, "H_h_GW and In_sv_GW at 900 eV": 15.1}}, {"distance_Å": 0.5, "all_electrons_eV": 113.0, "VASP_eV": {"H and In at 400 eV": 43.06, "H and In_d at 400 eV": 110.1, "H_h_GW and In_sv_GW at 900 eV": 131.7}, "error_in_%": {"H and In at 400 eV": -61.9, "H and In_d at 400 eV": -2.6, "H_h_GW and In_sv_GW at 900 eV": 16.5}}, {"distance_Å": 0.6, "all_electrons_eV": 63.82, "VASP_eV": {"H and In at 400 eV": 30.18, "H and In_d at 400 eV": 66.89, "H_h_GW and In_sv_GW at 900 eV": 73.14}, "error_in_%": {"H and In at 400 eV": -52.7, "H and In_d at 400 eV": 4.8, "H_h_GW and In_sv_GW at 900 eV": 14.6}}, {"distance_Å": 0.7, "all_electrons_eV": 38.02, "VASP_eV": {"H and In at 400 eV": 21.22, "H and In_d at 400 eV": 40.39, "H_h_GW and In_sv_GW at 900 eV": 41.5}, "error_in_%": {"H and In at 400 eV": -44.2, "H and In_d at 400 eV": 6.2, "H_h_GW and In_sv_GW at 900 eV": 9.2}}, {"distance_Å": 0.8, "all_electrons_eV": 23.15, "VASP_eV": {"H and In at 400 eV": 14.66, "H and In_d at 400 eV": 24.0, "H_h_GW and In_sv_GW at 900 eV": 24.09}, "error_in_%": {"H and In at 400 eV": -36.7, "H and In_d at 400 eV": 3.7, "H_h_GW and In_sv_GW at 900 eV": 4.0}}, {"distance_Å": 0.9, "all_electrons_eV": 13.88, "VASP_eV": {"H and In at 400 eV": 9.702, "H and In_d at 400 eV": 13.86, "H_h_GW and In_sv_GW at 900 eV": 14.01}, "error_in_%": {"H and In at 400 eV": -30.1, "H and In_d at 400 eV": -0.2, "H_h_GW and In_sv_GW at 900 eV": 0.9}}, {"distance_Å": 1.0, "all_electrons_eV": 7.837, "VASP_eV": {"H and In at 400 eV": 5.91, "H and In_d at 400 eV": 7.564, "H_h_GW and In_sv_GW at 900 eV": 7.813}, "error_in_%": {"H and In at 400 eV": -24.6, "H and In_d at 400 eV": -3.5, "H_h_GW and In_sv_GW at 900 eV": -0.3}}, {"distance_Å": 1.1, "all_electrons_eV": 3.819, "VASP_eV": {"H and In at 400 eV": 3.04, "H and In_d at 400 eV": 3.597, "H_h_GW and In_sv_GW at 900 eV": 3.8}, "error_in_%": {"H and In at 400 eV": -20.4, "H and In_d at 400 eV": -5.8, "H_h_GW and In_sv_GW at 900 eV": -0.5}}, {"distance_Å": 1.2, "all_electrons_eV": 1.144, "VASP_eV": {"H and In at 400 eV": 0.918, "H and In_d at 400 eV": 1.034, "H_h_GW and In_sv_GW at 900 eV": 1.139}}, {"distance_Å": 1.3, "all_electrons_eV": -0.623, "VASP_eV": {"H and In at 400 eV": -0.602, "H and In_d at 400 eV": -0.656, "H_h_GW and In_sv_GW at 900 eV": -0.623}}, {"distance_Å": 1.4, "all_electrons_eV": -1.771, "VASP_eV": {"H and In at 400 eV": -1.655, "H and In_d at 400 eV": -1.771, "H_h_GW and In_sv_GW at 900 eV": -1.768}}, {"distance_Å": 1.5, "all_electrons_eV": -2.495, "VASP_eV": {"H and In at 400 eV": -2.359, "H and In_d at 400 eV": -2.485, "H_h_GW and In_sv_GW at 900 eV": -2.49}}]}, "run_times": ["a free atom's levels in PySCF, in r²SCAN and then Hartree–Fock, to choose its frozen core, 2 runs (1 atoms): 2 to 3 s each on 16 vCPUs (AMD EPYC).", "all-electron runs of a free atom in PySCF: a search of its configurations in r²SCAN, and then LDA, PBE0, ωB97M-V, Hartree–Fock, MP2 and CCSD(T), 2 runs (1 atoms): 9 to 30 s each on 16 vCPUs (AMD EPYC, Intel Xeon).", "all-electron runs of the pair at each distance in PySCF: a search of its configurations in r²SCAN, and then LDA, PBE0, ωB97M-V, Hartree–Fock, MP2 and CCSD(T) (2 atoms): 477 s on 32 vCPUs (AMD EPYC).", "a search of the pair's configurations, in all-electron Hartree–Fock in PySCF (2 atoms): 101 s on 16 vCPUs (AMD EPYC).", "all-electron r²SCAN single points without spin in PySCF, of the pair and its atoms (2 atoms): 37 s on 16 vCPUs (AMD EPYC)."]}